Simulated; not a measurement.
{"formula": "Ba2NbN3", "space_group": "C2/c", "property": "spin–orbit splittings at the band edges", "method": {"name": "r²SCAN with spin–orbit coupling", "program": "dft", "known_error": "In our tests on 11 semiconductors with no atom heavier than tellurium, r²SCAN's split-off energies were typically 5% under the measured ones (in Carrier and Wei, arXiv:cond-mat/0403409), while its gaps are usually too narrow, and its spin splittings have had only one test against measurement (Sakano et al., arXiv:1205.3005)."}, "notes": ["The bands, and so the gap, were made self-consistent with spin–orbit coupling, with no atom moved.", "The crystal has an inversion, which with time reversal keeps every level twofold, so no band's spins are split.", "Coordinates of k are in the reciprocal axes of the conventional cell.", "The remaining notes are on the crystal's structure and ground state.", "The gap in r²SCAN is typically 20 to 30% too narrow, by our tests."], "structure": {"cell": {"a": 6.174, "b": 11.815, "c": 13.278, "beta": 91.49}, "sites": [["Ba", "8f", 0.2426, 0.1138, 0.4237], ["Ba", "8f", 0.2464, 0.1986, 0.8569], ["Nb", "8f", 0.2386, 0.498, 0.3338], ["N", "4e", 0, 0.0063, 0.25], ["N", "4e", 0, 0.567, 0.25], ["N", "8f", 0.1852, 0.3435, 0.3707], ["N", "8f", 0.223, 0.0895, 0.0495]], "relaxed_in": "r²SCAN", "starting_structure": "a calculated one from the Materials Project"}, "values": {"r²SCAN_gap_without_the_coupling_eV": 2.32, "r²SCAN_gap_with_the_coupling_eV": 2.32, "valence_top_at": "zone-boundary point k = (0, 1, 0)", "conduction_bottom_at": "near k = (0, 0.75, 0)", "valence_spin_splitting_meV": 0, "valence_spin_splitting_coefficient_α_eV_Å": 0, "conduction_spin_splitting_meV": 0, "conduction_spin_splitting_coefficient_α_eV_Å": 0}, "ground_state": {"method": "r²SCAN", "program": "dft", "energy_above_hull_meV_per_atom": 0, "magnetic_order": "none"}, "notes_on_the_results": {"notes": ["Without the coupling, neither edge is a threefold level that lies clear of the other bands, so no split-off energy is given."]}, "run_times": {"this_property": ["r²SCAN+SOC single point with band energies (24 atoms, 24 k-points, with a search for the band edges over many further k-points): 32 s on 16 vCPUs (AMD EPYC)."]}}